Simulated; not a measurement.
{"formula": "PbAt2", "space_group": "P6_3mc", "property": "effective masses", "method": {"name": "r²SCAN+rVV10 without spin–orbit coupling or phonons, as the bare bands' conductivity masses, averaged over each edge's carriers at 300 K", "program": "The DFT code and BoltzTraP2 26.3.1", "known_error": "In our tests on two lead chalcogenides, of whose gaps spin–orbit coupling takes much, masses without it were about four times the measured ones or more."}, "notes": ["A carrier's mass is the harmonic mean over directions.", "The distance to the next band is the least at one k-point, among the states within 0.1 eV of the edge.", "The remaining notes are on the crystal's structure and ground state.", "Nearly all the compounds of At from which the hull is built are copies of like elements' compounds, so a missing competing phase is likelier than usual.", "Spin–orbit coupling, left out unless a result names it, is strong in At. In our r²SCAN tests it raised four astatides' formation energies by 0.2 eV per At atom, lowered KAtF₄'s by as much, and narrowed the astatides' gaps by up to 0.9 eV.", "The ground state's two gaps alone don't show whether spin–orbit coupling has inverted the bands.", "Without spin–orbit coupling, the gap in r²SCAN+rVV10 of a compound of Pb, Bi or Po can be far wider than the real one, as it is in PbTe and Bi₂Te₃.", "With spin–orbit coupling a gap in r²SCAN+rVV10 is usually too narrow, unless the bands are inverted, so it needn't be nearer the real one than the gap without."], "caution": "Some of these results are doubtful; see the notes after them.", "values": {"electron_mass_mₑ": 0.24, "electron_masses_by_direction_mₑ": {"in the ab plane": 0.19, "along c": 0.57}, "electron_density_of_states_mass_mₑ": 0.26, "effective_density_of_conduction_states_at_300_K_per_cm3": 3.3e+18, "conduction_bottom_at": "Γ", "distance_to_the_next_conduction_band_eV": 0.33, "hole_mass_mₑ": 0.69, "hole_masses_by_direction_mₑ": {"in the ab plane": 0.85, "along c": 0.49}, "hole_density_of_states_mass_mₑ": 0.65, "effective_density_of_valence_states_at_300_K_per_cm3": 1.3e+19, "valence_top_at": "Γ", "distance_to_the_next_valence_band_eV": 0.43}, "structure": {"cell": {"a": 4.607, "c": 14.537}, "sites": [["Pb", "2b", "1/3", "2/3", 0], ["At", "2a", 0, 0, 0.1358], ["At", "2b", "1/3", "2/3", 0.3642]], "relaxed_in": "r²SCAN+rVV10", "starting_structure": "a guess, made by putting other elements into another crystal's structure, with its cell estimated from like compounds, by learned potentials and a fit to DFT's volumes"}, "ground_state": {"method": "r²SCAN+rVV10", "program": "dft", "energy_above_hull_meV_per_atom": 0, "magnetic_order": "none"}, "notes_on_the_results": {"notes": ["Spin–orbit coupling, which is left out, takes much of HSE06's gap, so the real masses may be far from these, and even several times lighter.", "Spin–orbit coupling may invert these bands, which would make these masses false."]}, "run_times": {"this_property": ["r²SCAN+rVV10 single point with band energies, 4 runs (6 atoms, 50 k-points): from 39 s (bands at 24 k-points) to 71 s (bands at 64 k-points) on 4 vCPUs (Intel Xeon), summing to 4.0 min.", "r²SCAN+rVV10 single point with band energies, 2 runs (6 atoms, 50 k-points, bands at 320 k-points): 29 to 65 s each on 16 vCPUs (Intel Xeon).", "BoltzTraP2, band interpolation and Boltzmann transport (6 atoms, 4 bands, 216 irreducible k-points): 12 s on 4 vCPUs (Intel Xeon).", "Together these used 42 vCPU-minutes."]}}